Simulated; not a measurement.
{"formula": "FeTaSe3", "space_group": "P2_1/m", "property": "orbital make-up of the electronic states", "method": {"name": "r²SCAN+rVV10, with Löwdin's projections of the states", "program": "our DFT code", "known_error": "In our tests on 61 crystals, our DFT code and VASP agreed within 0.05 eV on a centre and 1 point on a share nine times in ten, but another choice of orbitals often changes a share by 10 to 60% of itself, and typically moves a centre by 0.1 eV, or by 0.3 for an early metal's d and 0.7 for a metal's p."}, "notes": ["Our DFT code projects the states on free atoms' orbitals, made orthogonal by Löwdin's method, and our own script averages over energy, so counts and shares are approximate.", "A shell's centre is the mean energy of the middle 80% of its filled states, over all its element's atoms, and its marks are the means around their 10% and 90% points. Its count includes its share of the bonds, so a formally empty shell has one too.", "Energies are from the Fermi level, and states are counted down to −12 eV, or −17 for Ta 5d and Se 4p. A shell may have gaps between its marks, so its centre is a mean and needn't be a level. Weight in a distant band can pull a mark far out, and the centre too.", "Densities of states are of both spins, and are converged to about 5%, except beside narrow peaks and in dips. Those at the Fermi level are averaged over about 0.1 eV, so beside a steep edge they take in its tail.", "The rest of the states lies in shells that aren't named, such as most elements' outer s, or in no orbital, as between the atoms. Most metals' empty p shells aren't projected on, so their neighbours' counts and shares take in part of that weight.", "These states are calculated without spin–orbit coupling, which would split Se 4p and Ta 5d.", "The remaining notes are on the crystal's structure and ground state.", "A non-collinear magnetic order, of which none was calculated, may be lower.", "r²SCAN+rVV10 can give a metal moments that are too large, or that the real one lacks, and can choose the wrong order."], "caution": "The crystal's structure or ground state is in some doubt; see the notes after the results.", "structure": {"cell": {"a": 6.998, "b": 3.51, "c": 9.862, "beta": 115.47}, "sites": [["Fe", "2e", 0.04, 0.25, 0.4051], ["Ta", "2e", 0.9627, 0.25, 0.812], ["Se", "2e", 0.2211, 0.25, 0.6794], ["Se", "2e", 0.3206, 0.25, 0.3326], ["Se", "2e", 0.7788, 0.25, 0.0001]], "relaxed_in": "r²SCAN+rVV10", "starting_structure": "a calculated one, made by putting other elements into a structure from the Materials Project or the Crystallography Open Database and relaxing it with the learned potential PET-OMat"}, "values": {"filled_shells": {"Fe 3d": {"electrons_per_atom": 6.6, "centre_eV": -2.9, "lower_mark_eV": -4.9, "upper_mark_eV": -0.8}, "Ta 5d": {"electrons_per_atom": 3.8, "centre_eV": null, "lower_mark_eV": null, "upper_mark_eV": -0.7}, "Se 4p": {"electrons_per_atom": 4.4, "centre_eV": -3.36, "lower_mark_eV": -5.5, "upper_mark_eV": -1.2}}, "states_at_the_fermi_level_per_eV_per_atom": 0.097, "mean_states_per_eV_per_atom_in_ranges_from_the_fermi_level": {"−1.5 to 0 eV": 0.58, "−0.3 to 0 eV": 0.31, "0 to 0.3 eV": 0.13, "0 to 1.5 eV": 0.37}, "shares_at_the_fermi_level_percent": {"Se 4p": 40, "Fe 3d": 28, "Ta 5d": 27, "the rest": 4}, "states_at_the_fermi_level_per_eV_per_atom_of_its_element": {"Fe 3d": 0.14, "Ta 5d": 0.13, "Se 4p": 0.066}}, "ground_state": {"method": "r²SCAN+rVV10", "program": "our DFT code", "energy_above_hull_meV_per_atom": 11, "magnetic_order": "antiferromagnetic"}, "notes_on_the_results": {"notes": ["Part of Ta 5d lies far down, among the s bands, which pull its lower mark down to −8.8 eV, and can pull its centre too, which comes out at −3.22 eV, so neither is given as a value.", "Within 1.5 eV of the Fermi level the density of states, per eV and atom and averaged over about 0.1 eV, is highest (0.99) at −0.80 eV. It stays above half of that from −1.03 to −0.58 eV. Within 1.5 eV of the Fermi level it is lowest (0.082) at +0.05 eV.", "The remaining notes are on the crystal's structure and ground state.", "The ground state's bands, in r²SCAN+rVV10, touch or overlap only slightly, and that functional can close a real gap."]}, "run_times": {"this_property": ["Our DFT code, r²SCAN+rVV10 single point with density of states (10 atoms, 240 k-points, 1,520-point k-mesh for the density of states, spin-polarised): 3.4 min on 16 vCPUs (AMD EPYC)."]}}